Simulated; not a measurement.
{"formula": "CaFeRuP2", "space_group": "I-4m2", "property": "relaxed structure and formation energy", "method": {"name": "r²SCAN", "program": "dft", "known_error": "On compounds other than oxides and halides in our tests, it missed measured formation enthalpies by 0.06 eV per atom and volumes by 1.6% on average. Its competing phases and elements may have used any of our builds. Put on one zero, their energies agreed within 0.13 meV per atom in nine of ten, but about one magnetic run in fifty ended in another state."}, "notes": ["A learned potential took the relaxation's first steps, and DFT finished it. No distortion of lower symmetry was looked for, except any that an order of spins or orbitals brings, so the crystal may be unstable against one.", "The hull is built from a list of measured and predicted phases of these elements, in the same method. Most of those were relaxed by a learned potential and then loosely by DFT, which in a few left the potential's cell as it was.", "In our tests the cohesive energies of 22 transition metals missed by 0.4 eV per atom on average, and a compound carries its elements' errors in proportion.", "The states at the Fermi level are averaged over about 0.1 eV.", "Our list of phases has no other structure of this formula, so none was compared.", "r²SCAN puts the magnetic metals Cr, Fe and Co too low in energy beside many of their compounds, so one that has been made can seem unstable, most of all where that element is among its competing phases. In our tests, the formation energies of CoSb, Co₂P, Zr₂Co, HfCo₂, FeGe, FeSi and Cr₃Si lay about 0.1 to 0.2 eV per atom above measured ones, but those of Pt's alloys with Cr or Fe (CrPt₃, FePt, FePt₃ and Fe₃Pt) lay about as far below."], "values": {"formation_energy_eV_per_atom": -0.84, "energy_above_hull_meV_per_atom": 52, "cohesive_energy_eV_per_atom": 4.8, "band_gap_eV": 0.0, "states_at_fermi_level_per_eV_per_atom": 0.31, "unenhanced_sommerfeld_coefficient_mJ_per_K2_per_mol_of_atoms": 0.73, "density_g_per_cm3": 5.61, "volume_Å3_per_atom": 15.34, "magnetic_order": "none", "list_of_orders": [{"order": "spins opposed in half of the Fe–Fe pairs at 3.93 Å (0.4 μB on Fe)", "energy_meV_per_magnetic_atom": -0.3}, {"order": "no moments", "energy_meV_per_magnetic_atom": 0}], "dimensions_of_bonding": 3, "is_polar": false, "nearest_neighbours_Å": {"Fe–P": 2.26, "Ru–P": 2.26, "Ca–P": 3.1}, "neighbours": {"Ca": "8 P at 3.10 Å [distorted CaP₈ cube; 2 more P at 3.60 Å]", "Fe": "4 P at 2.26 Å and 4 Ru at 2.78 Å [FeP₄ tetrahedron, angles 104 to 121°]", "Ru": "4 P at 2.26 Å and 4 Fe at 2.78 Å [RuP₄ tetrahedron, angles 104 to 121°]", "P": "2 Fe at 2.26 Å, 2 Ru at 2.26 Å and 4 Ca at 3.10 Å"}, "shortest_distances_of_other_pairs_Å": {"Ca–Fe": 3.17, "Ca–Ru": 3.17, "Ca–Ca": 3.93, "Fe–Fe": 3.93, "Ru–Ru": 3.93}, "lowest_mixture_of_other_formulas": [{"formula": "CaFe2P2", "space_group": "I4/mmm", "share_of_atoms": 0.5, "formation_energy_eV_per_atom": -0.757, "structure_is_from": "the Materials Project"}, {"formula": "CaRu2P2", "space_group": "I4/mmm", "share_of_atoms": 0.5, "formation_energy_eV_per_atom": -1.028, "structure_is_from": "the Materials Project"}], "energy_above_that_mixture_meV_per_atom": 52}, "structure": {"cell": {"a": 3.928, "c": 9.942}, "sites": [["Ca", "2a", 0, 0, 0], ["Fe", "2c", 0, 0.5, 0.25], ["Ru", "2d", 0, 0.5, 0.75], ["P", "4e", 0, 0, 0.3623]], "relaxed_in": "r²SCAN", "before_relaxation": {"source": "a calculated one from the Open Quantum Materials Database", "space_group": "I-4m2", "cell": {"a": 3.957, "c": 9.779}, "sites": [["Ca", "2a", 0, 0, 0], ["Fe", "2c", 0, 0.5, 0.25], ["Ru", "2d", 0, 0.5, 0.75], ["P", "4e", 0, 0, 0.3668]]}}, "notes_on_the_results": {"notes": ["Through its 8 P, Ca shares faces with 4 Ca, edges with 4 Ca, 4 Fe and 4 Ru, and corners with 8 Fe and 8 Ru. Through its 4 P, Fe shares edges with 4 Ca and 4 Ru, and corners with 8 Ca and 4 Fe (Fe–P–Fe 121°). Through its 4 P, Ru shares edges with 4 Ca and 4 Fe, and corners with 8 Ca and 4 Ru (Ru–P–Ru 121°).", "The formation energy is relative to fcc Ca, ferromagnetic bcc Fe, hcp Ru and black P (measured enthalpies usually start from red P or else from white P, which lies higher).", "This is the lowest state found from ten collinear starts. The list's distances and energies, per Fe, are from rougher runs with fewer k-points, on the structure relaxed from parallel spins. With the two compared states relaxed and with the full k-points, none of them keeps its moments."]}, "run_times": {"relaxation_and_ground_state": ["The learned potential PET-OMat, first guess at the structure, which DFT may not use (5 atoms): 8 s on 4 vCPUs (AMD EPYC).", "r²SCAN single point, 15 runs: from 5 s (5 atoms, 576 k-points, light settings) to 26 s (10 atoms, 200 k-points, spin-polarised, light settings) on 4 vCPUs (AMD EPYC), summing to 3.2 min.", "r²SCAN single point, 4 runs (10 atoms, spin-polarised): from 15 s (288 k-points, light settings) to 56 s (588 k-points) on 16 vCPUs (AMD EPYC), summing to 2.2 min.", "r²SCAN relaxation (5 atoms, 512 k-points, 6 steps): 19 s on 4 vCPUs (AMD EPYC).", "r²SCAN relaxation, 4 runs (spin-polarised): from 17 s (5 atoms, 512 k-points, 9 steps) to 33 s (10 atoms, 240 k-points, 10 steps) on 16 vCPUs (AMD EPYC), summing to 96 s.", "r²SCAN single point with band energies (5 atoms, 576 k-points, bands at 284 k-points): 15 s on 4 vCPUs (AMD EPYC).", "Together these used 76 vCPU-minutes."]}}